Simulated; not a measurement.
{"material": "amorphous Sb₃₆Ge₂₈S₁₉Te₁₇", "family": "selector and phase-change alloys", "design": {"base": "Sb", "second": "Te", "second_percent": 17, "third": "Ge", "third_percent": 28, "fourth": "S", "fourth_percent": 19}, "nominal_atomic_percent": {"Ge": 28.0, "S": 19.0, "Sb": 36.0, "Te": 17.0}, "method": "One cell of this glass, which learned potentials quenched from the melt and DFT then relaxed. One cell's values scatter about the glass's. The melts were cooled under a load, which was chosen to bring six trial glasses near their measured densities. So fast a quench leaves more disorder than a real glass has, and the composition may really crystallise or unmix. VASP then calculated the cells in r²SCAN+rVV10 at one k-point, without spin. A cell counts as relaxed if no force is over 0.15 eV/Å. A learned potential proposes how the ions follow a strain or a field, and directions in which it slides are pinned. That can leave one cell's modulus a fifth too high. The moduli are Voigt's averages, an upper bound. Neighbours are counted within 0.4 Å of the sum of their covalent radii but not across four-membered rings, and their means are over the atoms. The mean bond length averages each kind of bond's median. The formation energy is from the elements' crystals and molecules, whose runs had their own cutoff and k-meshes, with no correction. The electrons' responses are plain r²SCAN's. The spectrum is of independent electrons on a finer mesh, with the empty bands raised by HSE06's shift. Tauc's line is fitted where α is 100,000 to 400,000 per cm. The index is at 1550 nm, from that spectrum alone. The index leaves out the defects' absorption, below the Tauc gap or under 0.25 eV in r²SCAN. A nearly gapless cell's index can be a fifth from the others'.", "check_against_measurements": {"summary": "Against measurements on chalcogenide films and glasses, this method's mean error, and its root-mean-square error in a change, were: density 3% low and 4% (32 cases, and 1 with no value); Young's modulus 14% low and 20% (32 cases); index 7% high and 11% (18 cases); dielectric constant κ 4% high and 24% (8 cases, and 2 with no value); Tauc gap 22% low and 29% (27 cases). Over amorphous materials of all sorts, they were 1% high and 2% for 50 bond lengths, and 1% high and 13% for 53 coordination numbers. Between like materials the Tauc gap did no better than predicting no change. There were too few cases to judge dielectric constant κ. No formation energy or thermal conductivity was compared.", "properties": {"density": {"bar": "met", "least_change_taken_as_resolved": "10%"}, "Young's modulus": {"bar": "missed, with an error in a change of 20%, against a bar of 13% and 44% for predicting no change", "least_change_taken_as_resolved": "22%"}, "refractive index": {"bar": "missed, with an error in a change of 11%, against a bar of 3.5% and 22% for predicting no change", "least_change_taken_as_resolved": "13%"}, "mean bond length": {"bar": "missed, with an error in a change of 2.7% among films, against a bar of 2% and 22% for predicting no change", "least_change_taken_as_resolved": "4%"}, "mean coordination number": {"bar": "missed, with an error in a change of 13% (15% among films), against a bar of 10% and 69% for predicting no change", "least_change_taken_as_resolved": "17%"}}, "failed": {"Tauc gap, between like materials": "an error in a change of 29%, against a bar of 9% and 24% for predicting no change"}}, "atoms_in_the_cell": {"Ge": 28, "S": 19, "Sb": 36, "Te": 17}, "density_g_per_cm3": 5.212, "youngs_modulus_gpa": 31.946, "mean_coordination": 2.94, "mean_bond_length_angstrom": 2.647, "formation_energy_ev_per_atom": 0.008, "refractive_index": 4.808, "tauc_gap_ev": 0.267, "bulk_modulus_gpa": 23.29, "shear_modulus_gpa": 12.564, "hse06_gap_between_levels_at_gamma_ev": 0.39, "failures": ["It gave no response to a field. Its gap in r²SCAN is under 0.25 eV, which is too narrow for a finite field."], "structure_from_the_learned_potential": {"cubic_cell_side_angstrom": 14.27, "positions_angstrom": {"Ge": [[13.886, 12.651, 10.766], [7.578, 6.624, 3.456], [4.881, 2.46, 8.09], [12.256, 11.752, 7.244], [13.792, 4.7, 5.057], [13.762, 4.865, 2.591], [10.141, 5.537, 0.607], [12.043, 3.921, 1.007], [9.299, 4.321, 11.164], [1.551, 7.803, 4.139], [2.224, 1.62, 10.427], [12.193, 9.352, 10.608], [2.712, 2.16, 12.759], [13.92, 0.483, 0.304], [8.157, 11.123, 11.875], [2.716, 10.311, 6.361], [8.712, 8.541, 0.262], [8.266, 4.752, 13.425], [7.572, 7.803, 7.362], [4.451, 13.805, 5.816], [1.94, 0.111, 13.87], [8.18, 3.182, 2.48], [5.827, 4.901, 14.027], [10.479, 12.387, 3.533], [4.575, 7.178, 7.156], [8.509, 11.088, 4.259], [7.725, 0.684, 10.141], [10.611, 11.313, 10.873]], "S": [[3.439, 5.381, 10.005], [4.419, 6.514, 13.486], [7.069, 8.004, 1.623], [5.264, 10.126, 13.603], [13.49, 2.609, 5.936], [3.386, 9.031, 8.055], [9.008, 6.295, 6.71], [6.259, 6.976, 8.943], [3.362, 13.96, 10.04], [11.939, 12.851, 12.1], [10.738, 7.714, 0.686], [0.816, 9.579, 5.374], [2.006, 12.185, 7.408], [8.501, 2.729, 0.204], [10.932, 12.649, 8.999], [11.967, 5.721, 5.792], [9.431, 5.239, 2.779], [0.746, 11.279, 2.19], [6.142, 8.486, 5.827]], "Sb": [[5.171, 14.109, 8.388], [1.158, 1.349, 6.749], [1.194, 6.245, 10.527], [1.877, 5.718, 5.879], [5.297, 2.301, 13.391], [6.714, 11.42, 2.32], [2.492, 3.565, 8.593], [3.865, 13.13, 0.934], [7.358, 0.075, 2.503], [0.489, 7.278, 7.923], [8.781, 13.995, 7.373], [4.877, 12.235, 12.228], [12.822, 12.33, 0.242], [5.308, 8.354, 11.861], [14.181, 1.187, 2.802], [4.875, 1.412, 1.877], [4.346, 11.413, 4.528], [3.27, 1.723, 4.718], [5.598, 3.298, 5.686], [11.181, 9.23, 6.793], [12.603, 5.388, 8.162], [10.472, 13.858, 1.273], [0.295, 12.966, 5.832], [7.289, 11.607, 6.574], [1.129, 4.116, 13.533], [9.863, 8.791, 4.25], [6.867, 0.675, 5.311], [2.496, 10.171, 0.763], [2.14, 12.937, 3.347], [12.988, 2.585, 13.13], [10.873, 7.29, 9.508], [1.622, 8.999, 11.361], [10.155, 1.82, 10.762], [8.177, 4.651, 8.618], [1.635, 3.422, 2.049], [14.17, 10.373, 9.181]], "Te": [[11.543, 5.549, 11.685], [3.694, 8.572, 2.838], [6.191, 2.953, 10.339], [12.048, 10.327, 3.248], [11.342, 2.05, 2.779], [5.988, 10.899, 9.94], [1.542, 12.186, 12.497], [5.764, 4.672, 2.404], [13.483, 8.767, 12.825], [10.307, 2.728, 8.112], [8.864, 9.901, 8.302], [11.157, 13.844, 5.602], [13.992, 0.903, 10.013], [7.449, 13.739, 12.536], [8.14, 7.867, 12.056], [14.023, 7.429, 2.264], [9.007, 11.142, 0.42]]}}, "structure_relaxed_by_dft": {"cubic_cell_side_angstrom": 14.309, "positions_angstrom": {"Ge": [[13.881, 12.769, 10.599], [7.675, 6.759, 3.476], [5.027, 2.393, 8.06], [12.185, 11.817, 7.373], [13.876, 4.749, 5.078], [13.742, 4.918, 2.605], [10.146, 5.49, 0.784], [12.106, 3.948, 0.949], [9.468, 4.131, 11.512], [1.658, 7.836, 4.117], [2.342, 1.685, 10.404], [12.224, 9.329, 10.658], [2.785, 2.163, 12.769], [14.009, 0.468, 0.233], [8.141, 11.145, 12.032], [2.601, 10.531, 6.337], [8.815, 8.516, 0.244], [8.305, 4.676, 13.657], [7.401, 7.637, 7.134], [4.34, 13.876, 5.781], [1.992, 0.056, 13.805], [8.046, 3.261, 2.736], [5.85, 4.975, 14.136], [10.592, 12.484, 3.672], [4.315, 7.595, 6.965], [8.602, 11.121, 4.297], [7.732, 0.533, 10.277], [10.612, 11.288, 11.042]], "S": [[3.482, 5.256, 10.3], [4.536, 6.558, 13.353], [7.11, 7.751, 1.372], [5.385, 10.179, 13.581], [13.474, 2.693, 5.985], [3.514, 9.499, 8.074], [8.826, 6.17, 6.457], [5.87, 6.958, 8.614], [3.345, 13.993, 10.022], [11.974, 12.914, 12.108], [10.795, 7.658, 0.805], [0.81, 9.539, 5.387], [1.756, 12.321, 7.38], [8.453, 2.714, 0.5], [10.714, 12.546, 9.118], [12.034, 5.794, 5.823], [9.49, 5.18, 2.958], [0.741, 11.282, 2.163], [6.053, 8.506, 5.577]], "Sb": [[5.156, 14.051, 8.344], [1.094, 1.406, 6.799], [1.171, 6.076, 10.592], [2.018, 5.728, 5.815], [5.34, 2.343, 13.51], [6.852, 11.435, 2.268], [2.7, 3.636, 8.6], [3.918, 13.099, 0.855], [7.408, 0.084, 2.358], [0.595, 7.248, 7.996], [8.62, 13.968, 7.431], [4.938, 12.338, 12.346], [12.865, 12.35, 0.151], [5.471, 8.442, 11.764], [14.263, 1.214, 2.751], [4.858, 1.41, 1.882], [4.266, 11.46, 4.465], [3.186, 1.844, 4.742], [5.691, 3.18, 5.606], [11.182, 9.22, 6.857], [12.724, 5.38, 8.167], [10.602, 13.949, 1.393], [0.236, 13.187, 5.629], [7.269, 11.562, 6.583], [1.109, 4.095, 13.497], [9.982, 8.793, 4.279], [6.834, 0.528, 5.207], [2.397, 10.232, 0.637], [2.133, 12.977, 3.306], [13.033, 2.552, 13.067], [10.946, 7.198, 9.53], [1.534, 8.889, 11.411], [10.202, 1.66, 10.751], [8.34, 4.904, 9.177], [1.6, 3.514, 1.984], [14.283, 10.14, 9.169]], "Te": [[11.68, 5.484, 11.807], [3.719, 8.711, 2.754], [6.395, 2.988, 10.248], [12.131, 10.377, 3.35], [11.493, 2.083, 2.816], [6.108, 11.017, 9.998], [1.492, 12.22, 12.373], [5.724, 4.847, 2.525], [13.457, 8.743, 12.918], [10.091, 2.931, 8.185], [8.761, 9.716, 8.238], [11.079, 13.983, 5.818], [14.071, 1.167, 10.208], [7.503, 13.794, 12.786], [8.289, 7.867, 12.033], [14.149, 7.464, 2.259], [9.203, 11.116, 0.562]]}}, "run_times": ["melt and quench on a learned NEP in LAMMPS, and an anneal on PET-MAD-S 1.6, 6 runs (100 atoms): 713 to 1,530 s each on 4 vCPUs (AMD EPYC, Intel Xeon).", "r²SCAN+rVV10 relaxation in VASP, 6 runs (100 atoms): 462 to 1,730 s each on 16 vCPUs (AMD EPYC, Intel Xeon).", "r²SCAN response to a field in VASP, with no result, 2 runs: 66 to 89 s each on 16 vCPUs (AMD EPYC, Intel Xeon).", "r²SCAN+rVV10 elastic constants in VASP, 6 runs (100 atoms): 919 to 1,527 s each on 16 vCPUs (AMD EPYC).", "HSE06 levels in VASP, 4 runs (100 atoms): 151 to 239 s each on 16 vCPUs (AMD EPYC, Intel Xeon).", "r²SCAN optical spectrum in VASP, 4 runs (100 atoms): 462 to 838 s each on 16 vCPUs (AMD EPYC, Intel Xeon).", "r²SCAN response to a field in VASP, 2 runs (100 atoms): 2,048 to 3,545 s each on 16 vCPUs (AMD EPYC, Intel Xeon).", "r²SCAN+rVV10 force constants in VASP, 2 runs (100 atoms): 489 to 502 s each on 16 vCPUs (AMD EPYC, Intel Xeon)."]}